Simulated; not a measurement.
{"formula": "Zn", "space_group": "P6_3/mmc", "property": "a first look at the phonon spectrum and its stability", "method": {"name": "harmonic phonons in a learned potential, starting from the crystal as relaxed in r²SCAN", "program": "the learned potential PET-OMat", "settings": {"potential": "PET-OMat"}, "run_in": "PET-OMat", "by_quantity": ["standard entropy: PET-OMat, harmonic, on a structure that the potential relaxed and DFT didn't, at 298 K", "heat capacity: PET-OMat, harmonic, at constant volume, on a structure that the potential relaxed and DFT didn't, at 298 K", "highest phonon at Γ without LO–TO splitting: PET-OMat, harmonic, on a structure that the potential relaxed and DFT didn't"], "in_general": "The potential, and not DFT, relaxes the crystal. Force constants come from moving each atom in a supercell. A potential has no electric fields or spins, so the LO–TO splitting is missing. In PET-MAD, 14 of 217 non-magnetic crystals known at room temperature have imaginary modes, and nine in ten of the stable ones' entropies lie within 8% of measured ones (CRC Handbook; Robie and Hemingway, 1995). The potential gives the forces, and no DFT is run. Our own scripts relax the crystal, and find the force constants and frequencies at the calculated wavevectors. phonopy interpolates, and the scripts sum over its modes."}, "notes": ["Dispersion: every mode's frequency in cm⁻¹ along three lines from Γ, in the reciprocal axes of the conventional cell, up to the wave that doubles the primitive cell. A point with * is interpolated."], "values": {"has_no_imaginary_phonon_by_a_learned_potential": true, "lowest_optical_phonon_at_Γ_(negative_if_imaginary)_by_a_learned_potential_in_cm⁻¹": 66, "highest_phonon_at_Γ_without_the_LO_shift_by_a_learned_potential_in_cm⁻¹": 170, "lowest_phonon_among_the_waves_that_double_the_cell_(negative_if_imaginary)_by_a_learned_potential_in_cm⁻¹": 52, "most_imaginary_phonon_(negative_or_0_if_there_is_none)_by_a_learned_potential_in_cm⁻¹": 0, "top_of_the_phonon_spectrum_by_a_learned_potential_in_cm⁻¹": 191, "mean_phonon_frequency_by_a_learned_potential_in_cm⁻¹": 111, "ratio_of_the_lowest_phonon_gap's_upper_edge_to_its_lower_(1_if_there_is_no_gap)_by_a_learned_potential": 1, "zero-point_energy_by_a_learned_potential_in_meV_per_atom": 20.6, "vibrational_entropy_at_298_K_by_a_learned_potential_in_J/(K·mol_of_atoms)": 43.0, "harmonic_heat_capacity_at_298_K_by_a_learned_potential_in_J/(K·mol_of_atoms)": 24.3}, "structure": {"cell": {"a": 2.623, "c": 4.812}, "sites": [["Zn", "2c", "1/3", "2/3", 0.25]], "relaxed_in": "r²SCAN", "starting_structure": "a measured one from the Crystallography Open Database"}, "notes_on_the_results": {"notes": ["Harmonic phonons in the learned potential PET-OMat, which learned PBE, from moving each atom in a supercell at least 10 Å across. The potential itself relaxed the crystal, to 15.07 Å³ per atom, and every value here is for that structure, which DFT didn't relax.", "Stability: no mode is imaginary at the wavevectors that were calculated, and the interpolation finds none between them, though it can miss a weak instability to a uniform strain.", "At Γ the optical modes are at 66 (×2) and 170 cm⁻¹. The whole spectrum's top is 191 cm⁻¹.", "On the zone's boundary, where a wave doubles the cell, the lowest mode at each point is 52 cm⁻¹ at A, 63 cm⁻¹ at M and 83 cm⁻¹ at L. The softest moves the atoms mostly perpendicular to c.", "The spectrum has no gap wider than 6 cm⁻¹.", "The mean frequency is 111 cm⁻¹. At 298 K the root-mean-square displacement along one axis, averaged over all directions, is 0.137 Å.", "The zero-point energy is 20.6 meV per atom, and the vibrational free energy, with it, is −54 meV per atom at 298 K, −218 at 600 K and −496 at 1000 K. At 298 K the entropy is 43.0 and the heat capacity at constant volume 24.3 J/(K·mol of atoms), which is 97% of 3R. These leave out anharmonicity, thermal expansion and any part of the electrons or spins.", "Along (ζ, 0, 0), ζ = 0: 0 (×3), 66 (×2), 170; ζ = 1/8*: 24, 34, 67, 73, 89, 163; ζ = 1/4: 42, 63, 88, 123, 135, 143; ζ = 3/8*: 55, 84, 102, 119, 161, 174; ζ = 1/2: 63, 93, 104, 106, 176, 189.", "Along (ζ, ζ, 0), ζ = 0: as above; ζ = 1/6*: 45, 74, 96, 135, 139, 142; ζ = 1/4: 54, 101, 107, 126, 163, 169; ζ = 1/3*: 71 (×2), 131, 151 (×2), 167; ζ = 1/2: 63, 93, 104, 106, 176, 189.", "Along (0, 0, ζ), ζ = 0: as above; ζ = 1/8*: 16 (×2), 22, 65 (×2), 165; ζ = 1/4: 30 (×2), 50, 62 (×2), 153; ζ = 3/8*: 43 (×2), 58 (×2), 81, 134; ζ = 1/2: 52 (×4), 110 (×2)."]}, "run_times": {"this_calculation": ["The learned potential PET-OMat, relaxation, and finite-displacement phonons in a supercell (128 atoms, 12 displacements): 12 s on 4 vCPUs (AMD EPYC).", "phonopy, phonon spectrum and thermal properties from given force constants (2 atoms): 1 s on 4 vCPUs (Intel Xeon).", "phonopy, phonon dispersion from given force constants (2 atoms): 1 s on 4 vCPUs (Intel Xeon).", "Together these used 56 vCPU-seconds."]}}